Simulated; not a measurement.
{"formula": "YNi4Ga6", "space_group": "P-6m2", "property": "Bader charges", "method": {"name": "r²SCAN, with Bader's analysis of the density", "program": "our DFT code", "known_error": "In our tests on over 100 crystals, our DFT code's and VASP's mean charges of an element differed by 0.01 e in the median, and by about 0.3 e at most, in perchlorates, where our DFT code's match a calculation with all the electrons."}, "notes": ["Sites are numbered by element in the order of the structure's list, and are given only where an element's atoms differ by 0.05 e or more.", "A Bader charge is not an oxidation state: in a salt it's usually smaller, and in an alloy it also counts how the atoms share the space.", "Our own script averages the atoms' charges, and gives any maximum of the density on a bond between two like atoms of a non-metal or metalloid to those atoms.", "Electrons between the atoms, as in an electride, count as an atom's unless the density has a maximum there."], "structure": {"cell": {"a": 6.867, "c": 3.897}, "sites": [["Y", "1a", 0, 0, 0], ["Ni", "1c", "1/3", "2/3", 0], ["Ni", "3k", 0.7904, 0.2096, 0.5], ["Ga", "3j", 0.5344, 0.4656, 0], ["Ga", "3k", 0.1975, 0.8025, 0.5]], "relaxed_in": "r²SCAN", "starting_structure": "a calculated one from the Alexandria database"}, "values": {"mean_charges_e": {"Y": 1.72, "Ni": -0.62, "Ga": 0.13}, "charges_of_unlike_sites_e": {"Ni1": -0.73, "Ni2": -0.58, "Ga1": 0.22, "Ga2": 0.03}, "mean_basin_volumes_Å3": {"Y": 15.6, "Ni": 14.1, "Ga": 14.5}}, "ground_state": {"method": "r²SCAN", "program": "our DFT code", "energy_above_hull_meV_per_atom": 59, "magnetic_order": "none"}, "run_times": {"this_property": ["Our DFT code, r²SCAN single point with Bader charges (11 atoms, 637 k-points): 49 s on 4 vCPUs (Intel Xeon)."]}}